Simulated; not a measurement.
{"series": "Cs through sheets with no defect", "what_changes": "the sheet", "about": "These values are gathered from the members' own records, and the series may have further members that aren't given here. A pair of members is compared in the methods that have both. The methods disagree on it if two put it in opposite orders, each by more than any stated margin, and it's otherwise too close to tell if one is within that margin. Signs are counted likewise. A percentage is null where the mean size is within the margin. Agreement between methods doesn't show that they're right.", "quantities": [{"quantity": "the barrier for one neutral atom to pass through, from where it lands on the upper face (0 where it falls into the opening; a low one can hide a deep trap, as it leaves out the energy to get away), in eV", "methods_and_checks": ["Plane-wave PAW DFT in our DFT code, on a neutral, free-standing sheet. r²SCAN+rVV10 (in TaS₂ and NbS₂, rev-vdW-DF2) relaxed the minima and paths, which the learned potential PET-MAD-S 1.6 proposed, and the other functionals are single points at its structures. The barriers are unchecked, as we found no measured one for a metal's passage through a known opening. Against related measurements, mostly on supported sheets or bulk crystals, r²SCAN+rVV10 missed two of our marks. Taking a top under the free atom's energy plus 0.3 eV as passable, it gave 4 of 5 reported outcomes (3 of them inferred with DFT's help), but not the only one that was blocked, Au at bilayer silica. For K on graphene it gave a binding 46% (0.46 eV) stronger, and a height just over 7% lower, than those on graphite, against marks of 25% and 7%. It met our marks on 6 bond lengths in graphene's holes (1.2% off on average; 4 are EXAFS fits of N-doped carbon powders) and on adatoms' sites and magnetism (5 of 6 right, but not Co's site). The search can miss a lower path or minimum. A second one, with other random starts and twice the effort, moved 5 of 58 random cases' barriers by over 0.1 eV: one down by 0.4 eV (53%), and four up by 8 to 14%. Another learned potential led DFT to a barrier over 0.1 eV lower in 2 of 27 (by 4 to 5%), and to such a deeper minimum in 1 of 28 (by 7% of its binding). Cells about twice as large moved 10 barriers by 0.05 eV on average (1.5% of their mean, but 45% of the smallest), and their binding energies by up to 7%, though the cases that depend most on the k-mesh weren't among them. In 4 cases VASP, on the same structures, differed by up to 0.02 eV in the barrier (at most 8%) and up to 0.13 eV in the binding energy (29% of that one)."], "members": [{"member": "graphene", "r²SCAN+rVV10": 19.3, "HSE06+rVV10": 19.92, "rev-vdW-DF2": 18.45, "RPBE": 18.1}, {"member": "hexagonal bilayer SiO₂", "r²SCAN+rVV10": 2.9, "HSE06+rVV10": 2.83, "rev-vdW-DF2": 2.94, "RPBE": 3.58}, {"member": "monolayer 1H-MoSe₂", "r²SCAN+rVV10": 10.75, "HSE06+rVV10": 9.96, "rev-vdW-DF2": 10.2, "RPBE": 10.84}, {"member": "monolayer 1H-MoS₂", "r²SCAN+rVV10": 14.05, "HSE06+rVV10": 13.24, "rev-vdW-DF2": 13.4, "RPBE": 14.12}, {"member": "monolayer 1H-MoTe₂", "r²SCAN+rVV10": 7.36, "HSE06+rVV10": 6.67, "rev-vdW-DF2": 7.16, "RPBE": 7.61}, {"member": "monolayer 1H-NbS₂", "rev-vdW-DF2": 13.8, "r²SCAN+rVV10": 14.78, "RPBE": 14.49}, {"member": "monolayer 1H-TaS₂", "rev-vdW-DF2": 12.14, "r²SCAN+rVV10": 13.02, "RPBE": 12.94}, {"member": "monolayer 1H-WSe₂", "r²SCAN+rVV10": 11.62, "HSE06+rVV10": 11.06, "rev-vdW-DF2": 11.1, "RPBE": 11.78}, {"member": "monolayer 1H-WS₂", "r²SCAN+rVV10": 15.33, "HSE06+rVV10": 14.72, "rev-vdW-DF2": 14.74, "RPBE": 15.53}, {"member": "monolayer 1T-HfSe₂", "note": "The finer k-mesh moved r²SCAN+rVV10's barrier from 7.06 to 7.83 eV, so it probably depends on the cell's size too. On that mesh the guest leaves a band partly filled, which at this coverage costs an energy that a lone atom wouldn't pay.", "r²SCAN+rVV10": 7.83, "HSE06+rVV10": 7.7, "rev-vdW-DF2": 6.97, "RPBE": 7.08}, {"member": "monolayer 1T-HfS₂", "note": "The finer k-mesh moved r²SCAN+rVV10's barrier from 8.16 to 8.71 eV, so it probably depends on the cell's size too. On that mesh the guest leaves a band partly filled, which at this coverage costs an energy that a lone atom wouldn't pay.", "r²SCAN+rVV10": 8.71, "HSE06+rVV10": 8.66, "rev-vdW-DF2": 7.94, "RPBE": 7.79}, {"member": "monolayer 1T-PtSe₂", "note": "The finer k-mesh moved r²SCAN+rVV10's barrier from 6.12 to 6.38 eV, so it probably depends on the cell's size too. On that mesh the guest leaves a band partly filled, which at this coverage costs an energy that a lone atom wouldn't pay.", "r²SCAN+rVV10": 6.38, "HSE06+rVV10": 6.39, "rev-vdW-DF2": 5.63, "RPBE": 5.64}, {"member": "monolayer 1T-PtS₂", "r²SCAN+rVV10": 8.48, "HSE06+rVV10": 8.42, "rev-vdW-DF2": 7.91, "RPBE": 7.96}, {"member": "monolayer 1T-TiS₂", "r²SCAN+rVV10": 8.1, "HSE06+rVV10": 7.91, "rev-vdW-DF2": 7.52, "RPBE": 7.32}, {"member": "monolayer 1T-ZrS₂", "note": "The finer k-mesh moved r²SCAN+rVV10's barrier from 7.36 to 7.85 eV, so it probably depends on the cell's size too. On that mesh the guest leaves a band partly filled, which at this coverage costs an energy that a lone atom wouldn't pay.", "r²SCAN+rVV10": 7.85, "HSE06+rVV10": 7.81, "rev-vdW-DF2": 7.24, "RPBE": 6.87}, {"member": "monolayer GaS", "note": "The finer k-mesh moved r²SCAN+rVV10's barrier from 4.66 to 4.94 eV, so it probably depends on the cell's size too. On that mesh the guest leaves a band partly filled, which at this coverage costs an energy that a lone atom wouldn't pay.", "r²SCAN+rVV10": 4.94, "HSE06+rVV10": 4.71, "rev-vdW-DF2": 4.42, "RPBE": 4.62}, {"member": "monolayer GaSe", "note": "The finer k-mesh moved r²SCAN+rVV10's barrier from 4.34 to 4.71 eV, so it probably depends on the cell's size too. On that mesh the guest leaves a band partly filled, which at this coverage costs an energy that a lone atom wouldn't pay.", "r²SCAN+rVV10": 4.71, "HSE06+rVV10": 4.42, "rev-vdW-DF2": 4.49, "RPBE": 4.51}, {"member": "monolayer InSe", "note": "The finer k-mesh moved r²SCAN+rVV10's binding energy from 2.16 to 1.88 eV, so it probably depends on the cell's size too. On that mesh the guest leaves a band partly filled, which at this coverage costs an energy that a lone atom wouldn't pay.", "r²SCAN+rVV10": 3.16, "HSE06+rVV10": 2.99, "rev-vdW-DF2": 3.0, "RPBE": 2.94}, {"member": "monolayer h-BN", "r²SCAN+rVV10": 13.61, "HSE06+rVV10": 13.96, "rev-vdW-DF2": 13.16, "RPBE": 12.72}], "agreement": {"margin": 0.1, "all methods": {"on_each_member's_sign": {"agree": 19, "disagree": 0}, "on_each_pair's_order": {"agree": 161, "disagree": 8, "too_close_to_tell": 2}}, "rev-vdW-DF2 against r²SCAN+rVV10": {"on_each_member's_sign": {"agree": 19, "disagree": 0}, "on_each_pair's_order": {"agree": 165, "disagree": 1, "too_close_to_tell": 5}, "mean_difference": -0.562, "mean_absolute_difference_as_percent_of_the_mean_size": 5.9, "mean_absolute_difference_in_changes_between_members_as_percent_of_their_mean_size": 5.9}, "RPBE against r²SCAN+rVV10": {"on_each_member's_sign": {"agree": 19, "disagree": 0}, "on_each_pair's_order": {"agree": 164, "disagree": 6, "too_close_to_tell": 1}, "mean_difference": -0.339, "mean_absolute_difference_as_percent_of_the_mean_size": 5.1, "mean_absolute_difference_in_changes_between_members_as_percent_of_their_mean_size": 11.5}, "HSE06+rVV10 against r²SCAN+rVV10": {"on_each_member's_sign": {"agree": 17, "disagree": 0}, "on_each_pair's_order": {"agree": 133, "disagree": 1, "too_close_to_tell": 2}, "mean_difference": -0.218, "mean_absolute_difference_as_percent_of_the_mean_size": 3.7, "mean_absolute_difference_in_changes_between_members_as_percent_of_their_mean_size": 8.5}}}, {"quantity": "the atom's binding energy in the deepest minimum that was found at the opening with the sheet's atoms in their places, from the free atom (positive where it binds), in eV", "methods_and_checks": ["Plane-wave PAW DFT in our DFT code, on a neutral, free-standing sheet. r²SCAN+rVV10 (in TaS₂ and NbS₂, rev-vdW-DF2) relaxed the minima and paths, which the learned potential PET-MAD-S 1.6 proposed, and the other functionals are single points at its structures. The barriers are unchecked, as we found no measured one for a metal's passage through a known opening. Against related measurements, mostly on supported sheets or bulk crystals, r²SCAN+rVV10 missed two of our marks. Taking a top under the free atom's energy plus 0.3 eV as passable, it gave 4 of 5 reported outcomes (3 of them inferred with DFT's help), but not the only one that was blocked, Au at bilayer silica. For K on graphene it gave a binding 46% (0.46 eV) stronger, and a height just over 7% lower, than those on graphite, against marks of 25% and 7%. It met our marks on 6 bond lengths in graphene's holes (1.2% off on average; 4 are EXAFS fits of N-doped carbon powders) and on adatoms' sites and magnetism (5 of 6 right, but not Co's site). The search can miss a lower path or minimum. A second one, with other random starts and twice the effort, moved 5 of 58 random cases' barriers by over 0.1 eV: one down by 0.4 eV (53%), and four up by 8 to 14%. Another learned potential led DFT to a barrier over 0.1 eV lower in 2 of 27 (by 4 to 5%), and to such a deeper minimum in 1 of 28 (by 7% of its binding). Cells about twice as large moved 10 barriers by 0.05 eV on average (1.5% of their mean, but 45% of the smallest), and their binding energies by up to 7%, though the cases that depend most on the k-mesh weren't among them. In 4 cases VASP, on the same structures, differed by up to 0.02 eV in the barrier (at most 8%) and up to 0.13 eV in the binding energy (29% of that one)."], "members": [{"member": "graphene", "r²SCAN+rVV10": 1.75, "HSE06+rVV10": 1.65, "rev-vdW-DF2": 1.53, "RPBE": 1.1}, {"member": "hexagonal bilayer SiO₂", "r²SCAN+rVV10": 0.72, "HSE06+rVV10": 0.6, "rev-vdW-DF2": 0.85, "RPBE": 0.15}, {"member": "monolayer 1H-MoSe₂", "r²SCAN+rVV10": 1.83, "HSE06+rVV10": 1.82, "rev-vdW-DF2": 1.47, "RPBE": 1.0}, {"member": "monolayer 1H-MoS₂", "r²SCAN+rVV10": 2.18, "HSE06+rVV10": 2.18, "rev-vdW-DF2": 1.84, "RPBE": 1.38}, {"member": "monolayer 1H-MoTe₂", "r²SCAN+rVV10": 1.76, "HSE06+rVV10": 1.83, "rev-vdW-DF2": 1.42, "RPBE": 0.98}, {"member": "monolayer 1H-NbS₂", "rev-vdW-DF2": 3.77, "r²SCAN+rVV10": 3.87, "RPBE": 3.3}, {"member": "monolayer 1H-TaS₂", "rev-vdW-DF2": 3.61, "r²SCAN+rVV10": 3.72, "RPBE": 3.13}, {"member": "monolayer 1H-WSe₂", "r²SCAN+rVV10": 1.46, "HSE06+rVV10": 1.41, "rev-vdW-DF2": 1.12, "RPBE": 0.62}, {"member": "monolayer 1H-WS₂", "r²SCAN+rVV10": 1.72, "HSE06+rVV10": 1.67, "rev-vdW-DF2": 1.4, "RPBE": 0.91}, {"member": "monolayer 1T-HfSe₂", "note": "The finer k-mesh moved r²SCAN+rVV10's barrier from 7.06 to 7.83 eV, so it probably depends on the cell's size too. On that mesh the guest leaves a band partly filled, which at this coverage costs an energy that a lone atom wouldn't pay.", "r²SCAN+rVV10": 2.88, "HSE06+rVV10": 2.8, "rev-vdW-DF2": 2.7, "RPBE": 2.32}, {"member": "monolayer 1T-HfS₂", "note": "The finer k-mesh moved r²SCAN+rVV10's barrier from 8.16 to 8.71 eV, so it probably depends on the cell's size too. On that mesh the guest leaves a band partly filled, which at this coverage costs an energy that a lone atom wouldn't pay.", "r²SCAN+rVV10": 3.0, "HSE06+rVV10": 2.89, "rev-vdW-DF2": 2.85, "RPBE": 2.47}, {"member": "monolayer 1T-PtSe₂", "note": "The finer k-mesh moved r²SCAN+rVV10's barrier from 6.12 to 6.38 eV, so it probably depends on the cell's size too. On that mesh the guest leaves a band partly filled, which at this coverage costs an energy that a lone atom wouldn't pay.", "r²SCAN+rVV10": 2.22, "HSE06+rVV10": 2.14, "rev-vdW-DF2": 1.95, "RPBE": 1.55}, {"member": "monolayer 1T-PtS₂", "r²SCAN+rVV10": 2.44, "HSE06+rVV10": 2.31, "rev-vdW-DF2": 2.17, "RPBE": 1.77}, {"member": "monolayer 1T-TiS₂", "r²SCAN+rVV10": 3.65, "HSE06+rVV10": 3.4, "rev-vdW-DF2": 3.4, "RPBE": 3.01}, {"member": "monolayer 1T-ZrS₂", "note": "The finer k-mesh moved r²SCAN+rVV10's barrier from 7.36 to 7.85 eV, so it probably depends on the cell's size too. On that mesh the guest leaves a band partly filled, which at this coverage costs an energy that a lone atom wouldn't pay.", "r²SCAN+rVV10": 3.21, "HSE06+rVV10": 3.07, "rev-vdW-DF2": 3.02, "RPBE": 2.67}, {"member": "monolayer GaS", "note": "The finer k-mesh moved r²SCAN+rVV10's barrier from 4.66 to 4.94 eV, so it probably depends on the cell's size too. On that mesh the guest leaves a band partly filled, which at this coverage costs an energy that a lone atom wouldn't pay.", "r²SCAN+rVV10": 1.48, "HSE06+rVV10": 1.45, "rev-vdW-DF2": 1.35, "RPBE": 0.93}, {"member": "monolayer GaSe", "note": "The finer k-mesh moved r²SCAN+rVV10's barrier from 4.34 to 4.71 eV, so it probably depends on the cell's size too. On that mesh the guest leaves a band partly filled, which at this coverage costs an energy that a lone atom wouldn't pay.", "r²SCAN+rVV10": 1.33, "HSE06+rVV10": 1.26, "rev-vdW-DF2": 1.45, "RPBE": 0.92}, {"member": "monolayer InSe", "note": "The finer k-mesh moved r²SCAN+rVV10's binding energy from 2.16 to 1.88 eV, so it probably depends on the cell's size too. On that mesh the guest leaves a band partly filled, which at this coverage costs an energy that a lone atom wouldn't pay.", "r²SCAN+rVV10": 1.88, "HSE06+rVV10": 1.81, "rev-vdW-DF2": 1.91, "RPBE": 1.41}, {"member": "monolayer h-BN", "r²SCAN+rVV10": 0.28, "HSE06+rVV10": 0.28, "rev-vdW-DF2": 0.3, "RPBE": -0.1}], "agreement": {"margin": 0.1, "all methods": {"on_each_member's_sign": {"agree": 18, "disagree": 0, "too_close_to_tell": 1}, "on_each_pair's_order": {"agree": 148, "disagree": 2, "too_close_to_tell": 21}}, "rev-vdW-DF2 against r²SCAN+rVV10": {"on_each_member's_sign": {"agree": 19, "disagree": 0}, "on_each_pair's_order": {"agree": 151, "disagree": 1, "too_close_to_tell": 19}, "mean_difference": -0.172, "mean_absolute_difference_as_percent_of_the_mean_size": 9.4, "mean_absolute_difference_in_changes_between_members_as_percent_of_their_mean_size": 15.5}, "RPBE against r²SCAN+rVV10": {"on_each_member's_sign": {"agree": 18, "disagree": 0, "too_close_to_tell": 1}, "on_each_pair's_order": {"agree": 152, "disagree": 1, "too_close_to_tell": 18}, "mean_difference": -0.624, "mean_absolute_difference_as_percent_of_the_mean_size": 28.7, "mean_absolute_difference_in_changes_between_members_as_percent_of_their_mean_size": 13.9}, "HSE06+rVV10 against r²SCAN+rVV10": {"on_each_member's_sign": {"agree": 17, "disagree": 0}, "on_each_pair's_order": {"agree": 126, "disagree": 0, "too_close_to_tell": 10}, "mean_difference": -0.0718, "mean_absolute_difference_as_percent_of_the_mean_size": 4.0, "mean_absolute_difference_in_changes_between_members_as_percent_of_their_mean_size": 8.0}}}]}